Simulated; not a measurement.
{"formula": "Cs2BaPb4", "space_group": "Cmcm", "property": "electric field gradients and quadrupole couplings", "method": {"name": "r²SCAN", "program": "dft", "known_error": "In our tests on 74 crystals, 83 quadrupole couplings of various elements lay typically 10% from the measured ones, and within 25% four times in five, though small ones can be far off."}, "notes": ["The gradients are for atoms at rest. Vzz is the tensor's principal value of largest size. A coupling is the size of eQVzz/h, for the isotope's tabulated quadrupole moment Q (Stone, IAEA, INDC(NDS)-0833, 2021). A site's number counts its element's sites in the structure's order.", "Spin–orbit coupling is left out, which can move the gradients at and beside Pb. In our tests it moved some heavy elements' by next to nothing, and Bi's in Bi₂Se₃ by over half.", "We haven't compared a gradient at Pb1 and Pb2 with measurement, so the known error doesn't cover it."], "caution": "Some of these results are doubtful; see the notes after them.", "structure": {"cell": {"a": 20.684, "b": 9.363, "c": 6.755}, "sites": [["Cs", "8g", 0.1845, 0.1203, 0.25], ["Ba", "4c", 0, 0.3537, 0.25], ["Pb", "8e", 0.3495, 0, 0], ["Pb", "8g", 0.0763, 0.7327, 0.25]], "relaxed_in": "r²SCAN", "starting_structure": "a calculated one from the Alexandria database"}, "values": {"sites": {"Cs": {"Vzz_1e21_V_per_m2": -4.87, "asymmetry": 0.67, "isotope": "133Cs", "quadrupole_coupling_size_MHz": 0.404, "highest_NQR_line_MHz": 0.082}, "Ba": {"Vzz_1e21_V_per_m2": 10.2, "asymmetry": 0.52, "Vzz_axis": "along b", "isotope": "137Ba", "quadrupole_coupling_size_MHz": 58.4, "highest_NQR_line_MHz": 30.5}, "Pb1": {"Vzz_1e21_V_per_m2": 25.9, "asymmetry": 0.17}, "Pb2": {"Vzz_1e21_V_per_m2": 20.0, "asymmetry": 0.21}}}, "ground_state": {"method": "r²SCAN", "program": "dft", "energy_above_hull_meV_per_atom": 52, "magnetic_order": "none"}, "notes_on_the_results": {"notes": ["At Cs, Pb1 and Pb2, a coarser mesh of k-points may change the gradient by up to a quarter, or by 0.04 × 10²¹ V/m² where it is small.", "The remaining notes are on the crystal's structure and ground state.", "Spin–orbit coupling takes the ground state's density of states at the Fermi level from 0.26 to 0.20 per eV per atom."]}, "run_times": {"this_property": ["r²SCAN single point with electric field gradients, 2 runs (14 atoms): 26 s (144 k-points) and 30 s (280 k-points) on 16 vCPUs (Intel Xeon)."]}}